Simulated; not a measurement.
{"formula": "MgZn2MnS4", "space_group": "I-42m", "property": "relaxed structure and formation energy", "method": {"name": "r²SCAN", "program": "dft", "known_error": "On compounds other than oxides and halides in our tests, it missed measured formation enthalpies by 0.06 eV per atom and volumes by 1.6% on average. Its competing phases and elements may have used any of our builds. Put on one zero, their energies agreed within 0.13 meV per atom in nine of ten, but about one magnetic run in fifty ended in another state."}, "notes": ["A learned potential took the relaxation's first steps, and DFT finished it. No distortion of lower symmetry was looked for, except any that an order of spins or orbitals brings, so the crystal may be unstable against one.", "The hull is built from a list of measured and predicted phases of these elements, in the same method. Most of those were relaxed by a learned potential and then loosely by DFT, which in a few left the potential's cell as it was.", "In our tests the cohesive energies of 22 transition metals missed by 0.4 eV per atom on average, and a compound carries its elements' errors in proportion.", "Our list of phases has no other structure of this formula, so none was compared.", "Its gap is called direct or indirect in the zone of the magnetic cell, which is twice as large as the crystal's primitive cell and folds its bands.", "r²SCAN can choose the wrong magnetic order, or give one to a crystal that really has none."], "caution": "Some of these results are doubtful; see the notes after them.", "values": {"formation_energy_eV_per_atom": -1.161, "energy_above_hull_meV_per_atom": 30, "cohesive_energy_eV_per_atom": 3.62, "band_gap_eV": 2.54, "gap_is_direct": true, "least_direct_gap_eV": 2.54, "density_g_per_cm3": 3.36, "volume_Å3_per_atom": 20.88, "magnetic_order": "antiferromagnetic", "kind_of_order_is_decided_in_this_method": true, "net_moment_μB_per_formula_unit": 0.0, "dimensions_of_bonding": 3, "is_polar": false, "nearest_neighbours_Å": {"Zn–S": 2.35, "Mn–S": 2.41, "Mg–S": 2.44}, "neighbours": {"Mg": "4 S at 2.44 Å [MgS₄ tetrahedron]", "Zn": "4 S at 2.35 Å [ZnS₄ tetrahedron]", "Mn": "4 S at 2.41 Å [MnS₄ tetrahedron]", "S": "2 Zn at 2.35 Å, 1 Mn at 2.41 Å and 1 Mg at 2.44 Å"}, "shortest_distances_of_other_pairs_Å": {"Mg–Mn": 3.88, "Zn–Zn": 3.88, "Mg–Zn": 3.9, "Zn–Mn": 3.9}, "lowest_mixture_of_other_formulas": [{"formula": "ZnS", "space_group": "F-43m", "share_of_atoms": 0.5, "formation_energy_eV_per_atom": -0.982, "structure_is_from": "the Materials Project"}, {"formula": "MgS", "space_group": "Fm-3m", "share_of_atoms": 0.25, "formation_energy_eV_per_atom": -1.677, "structure_is_from": "the Materials Project"}, {"formula": "MnS", "space_group": "F-43m", "share_of_atoms": 0.25, "formation_energy_eV_per_atom": -1.12, "structure_is_from": "the Materials Project"}], "energy_above_that_mixture_meV_per_atom": 30}, "structure": {"cell": {"a": 5.488, "c": 11.092}, "sites": [["Mg", "2a", 0, 0, 0], ["Zn", "4d", 0, 0.5, 0.25], ["Mn", "2b", 0, 0, 0.5], ["S", "8i", 0.2477, 0.2477, 0.3694]], "relaxed_in": "r²SCAN", "before_relaxation": {"source": "a calculated one from the Alexandria database", "space_group": "I-42m", "cell": {"a": 5.523, "c": 11.145}, "sites": [["Mg", "2a", 0, 0, 0], ["Zn", "4d", 0, 0.5, 0.25], ["Mn", "2b", 0, 0, 0.5], ["S", "8i", 0.246, 0.246, 0.3705]]}}, "notes_on_the_results": {"notes": ["Through its 4 S, Mg shares corners with 8 Zn and 4 Mn. Through its 4 S, Zn shares corners with 4 Mg, 4 Zn (Zn–S–Zn 111°) and 4 Mn. Through its 4 S, Mn shares corners with 4 Mg and 8 Zn.", "The formation energy is relative to hcp Mg, hcp Zn, antiferromagnetic δ-Mn (lower in r²SCAN than its usual form) and orthorhombic S₈.", "The MnS in the mixture lies 45 meV per atom below its usual form, which is in space group Fm-3m (COD 9008675).", "Without a U, the gap in r²SCAN of a compound with moments on an open d shell can be several times too narrow."]}, "run_times": {"relaxation_and_ground_state": ["The learned potential PET-OMat, first guess at the structure, which DFT may not use (8 atoms): 8 s on 4 vCPUs (AMD EPYC).", "r²SCAN single point, 9 runs (spin-polarised): from 8 s (8 atoms, 64 k-points, light settings) to 25 s (8 atoms, 256 k-points) on 4 vCPUs (AMD EPYC), summing to 2.0 min.", "r²SCAN single point, 2 runs (16 atoms, 128 k-points, spin-polarised): 12 to 19 s each on 16 vCPUs (AMD EPYC).", "r²SCAN relaxation (8 atoms, 75 k-points, spin-polarised, 5 steps): 22 s on 4 vCPUs (AMD EPYC).", "r²SCAN single point with band energies, 3 runs (16 atoms, 128 k-points, spin-polarised): from 17 s (bands at 11 k-points) to 33 s (bands at 77 k-points) on 16 vCPUs (AMD EPYC), summing to 69 s.", "Together these used 37 vCPU-minutes."]}}